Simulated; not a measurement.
{"formula": "BiAlRhO6", "space_group": "P-31c", "property": "phonon spectrum", "method": {"name": "harmonic phonons by finite displacements in r²SCAN", "program": "The DFT code for the forces and phonopy 4.13 for the interpolation, with our own scripts for the force constants and sums", "known_error": "In our tests on crystals that r²SCAN makes magnetic metals, the highest optical frequency at Γ, without any longitudinal shift, was typically 4% from the measured one and at worst 19% (12 crystals), but it gave a stable ferromagnet (hcp Co) a large imaginary mode in two programs."}, "notes": ["The force constants are from frozen waves at 4 distinct wavevectors, on a superlattice that is at least 10 Å across.", "The electrons are smeared by 0.15 eV, which weakens any anomaly that comes from the Fermi surface.", "The sums over the modes are given whether or not the crystal survives to each temperature, and leave out anharmonicity, thermal expansion, the electrons' part and the spins' part.", "The k-points can move a metal's low modes far: in our tests a denser mesh raised one by half in one metal, and made a large imaginary one real in another.", "The spectrum is that of this magnetic state, and weak moments that the real metal lacks could hide an instability.", "An instability that the Fermi surface causes between the calculated wavevectors could be missed, as could a weak one to a uniform strain.", "The Debye temperature is that of a Debye spectrum with the same mean frequency, and can lie far from the usual one, which rests on the sound waves.", "The dispersion's lines are in the reciprocal axes of the conventional cell, and run from Γ up to the wave that doubles the primitive cell. A point with * is interpolated, which is least sure for the lowest branches, and can make a real mode imaginary.", "The vibrations are calculated without spin–orbit coupling, which can shift them with such heavy atoms.", "The remaining notes are on the crystal's structure and ground state.", "Without a U, r²SCAN can turn an insulating oxide or halide with moments into a metal.", "The magnetic orders were compared without spin–orbit coupling, which is strong on Rh, and can change which is lowest.", "r²SCAN can give a metal moments that are too large, or that the real one lacks, and can choose the wrong order."], "caution": "Some of these results are doubtful; see the notes after them.", "values": {"has_imaginary_modes": false, "highest_frequency_cm-1": 656, "optical_frequencies_at_gamma_cm-1": [118, 118, 136, 140, 146, 146, 172, 180, 180, 206, 206, 231, 249, 272, 272, 278, 301, 318, 318, 337, 354, 354, 383, 383, 384, 405, 405, 465, 465, 493, 493, 493, 493, 533, 533, 548, 551, 557, 568, 568, 568, 569, 570, 581, 581, 612, 623, 623, 625, 625, 628], "frequencies_at_zone_boundary_cm-1": {"A": [70, 70, 70, 70, 89, 89, 161, 161, 172, 172, 172, 172, 235, 235, 235, 235, 249, 249, 280, 280, 341, 341, 341, 341, 364, 364, 394, 394, 394, 394, 475, 475, 475, 475, 512, 512, 512, 512, 549, 549, 560, 560, 574, 574, 575, 575, 575, 575, 621, 621, 625, 625, 625, 625], "M": [80, 100, 105, 119, 122, 124, 131, 148, 158, 165, 194, 215, 219, 225, 242, 247, 256, 279, 291, 303, 319, 327, 329, 336, 338, 359, 370, 377, 382, 396, 465, 474, 483, 483, 513, 513, 524, 529, 530, 533, 558, 559, 565, 566, 582, 584, 584, 589, 610, 611, 616, 620, 648, 655], "L": [97, 97, 112, 112, 114, 114, 142, 142, 164, 164, 200, 200, 223, 223, 254, 254, 266, 266, 307, 307, 312, 312, 331, 331, 348, 348, 376, 376, 392, 392, 474, 474, 481, 481, 506, 506, 535, 535, 540, 540, 550, 550, 563, 563, 581, 581, 590, 590, 612, 612, 618, 618, 651, 651]}, "dispersion_cm-1": {"(ζ, 0, 0)": {"ζ = 0": [0, 0, 0, 118, 118, 136, 140, 146, 146, 172, 180, 180, 206, 206, 231, 249, 272, 272, 278, 301, 318, 318, 337, 354, 354, 383, 383, 384, 405, 405, 465, 465, 493, 493, 493, 493, 533, 533, 548, 551, 557, 568, 568, 569, 569, 570, 581, 581, 612, 623, 623, 625, 625, 628], "ζ = 1/4*": [66, 74, 94, 104, 111, 121, 134, 149, 171, 176, 183, 196, 206, 216, 231, 244, 265, 268, 280, 310, 316, 330, 333, 352, 354, 371, 375, 376, 386, 398, 464, 473, 485, 490, 499, 510, 523, 530, 542, 550, 553, 554, 567, 567, 579, 581, 582, 583, 609, 616, 619, 622, 639, 645], "ζ = 1/2": [80, 100, 105, 119, 122, 124, 131, 148, 158, 165, 194, 215, 219, 225, 242, 247, 256, 279, 291, 303, 319, 327, 329, 336, 338, 359, 370, 377, 382, 396, 465, 474, 483, 483, 513, 513, 524, 529, 530, 533, 558, 559, 565, 566, 582, 584, 584, 589, 610, 611, 616, 620, 648, 655]}, "(ζ, ζ, 0)": {"ζ = 0": [0, 0, 0, 118, 118, 136, 140, 146, 146, 172, 180, 180, 206, 206, 231, 249, 272, 272, 278, 301, 318, 318, 337, 354, 354, 383, 383, 384, 405, 405, 465, 465, 493, 493, 493, 493, 533, 533, 548, 551, 557, 568, 568, 569, 569, 570, 581, 581, 612, 623, 623, 625, 625, 628], "ζ = 1/3*": [100, 100, 106, 106, 109, 126, 153, 153, 163, 182, 182, 182, 216, 229, 251, 251, 264, 264, 316, 316, 319, 319, 339, 341, 341, 360, 362, 362, 367, 389, 466, 480, 480, 481, 519, 519, 527, 532, 542, 542, 552, 553, 563, 563, 573, 573, 587, 587, 606, 614, 616, 616, 656, 656], "ζ = 1/2": [80, 100, 105, 119, 122, 124, 131, 148, 158, 165, 194, 215, 219, 225, 242, 247, 256, 279, 291, 303, 319, 327, 329, 336, 338, 359, 370, 377, 382, 396, 465, 474, 483, 483, 513, 513, 524, 529, 530, 533, 558, 559, 565, 566, 582, 584, 584, 589, 610, 611, 616, 620, 648, 655]}, "(0, 0, ζ)": {"ζ = 0": [0, 0, 0, 118, 118, 136, 140, 146, 146, 172, 180, 180, 206, 206, 231, 249, 272, 272, 278, 301, 318, 318, 337, 354, 354, 383, 383, 384, 405, 405, 465, 465, 493, 493, 493, 493, 533, 533, 548, 551, 557, 568, 568, 569, 569, 570, 581, 581, 612, 623, 623, 625, 625, 628], "ζ = 1/4*": [36, 36, 46, 100, 100, 124, 144, 158, 158, 171, 179, 179, 214, 214, 239, 250, 259, 259, 275, 295, 327, 327, 346, 350, 350, 378, 386, 386, 401, 401, 467, 467, 484, 484, 501, 501, 525, 525, 549, 549, 556, 565, 571, 571, 571, 572, 580, 580, 615, 624, 624, 625, 625, 626], "ζ = 1/2": [70, 70, 70, 70, 89, 89, 161, 161, 172, 172, 172, 172, 235, 235, 235, 235, 249, 249, 280, 280, 341, 341, 341, 341, 364, 364, 394, 394, 394, 394, 475, 475, 475, 475, 512, 512, 512, 512, 549, 549, 560, 560, 574, 574, 575, 575, 575, 575, 621, 621, 625, 625, 625, 625]}}, "density_of_states": {"bin_width_cm-1": 40, "percent_of_modes": [0, 1, 8, 5, 6, 6, 7, 5, 8, 9, 0, 4, 7, 11, 11, 8, 3]}, "mean_frequency_cm-1": 382, "mean_frequency_by_element_cm-1": {"Bi": 127, "Al": 383, "Rh": 273, "O": 442}, "debye_temperature_of_the_mean_frequency_K": 733, "widest_gap_cm-1": 57, "branch_groups": [{"branches": 30, "range_cm-1": [0, 405], "kinetic_energy_percent": {"O": 50, "Bi": 20, "Rh": 17, "Al": 14}}, {"branches": 18, "range_cm-1": [462, 594], "kinetic_energy_percent": {"O": 87}}, {"branches": 6, "range_cm-1": [602, 656], "kinetic_energy_percent": {"O": 89}}], "zero_point_energy_meV_per_atom": 71.0, "vibrational_free_energy_meV_per_atom": {"50 K": 71, "100 K": 70, "200 K": 62, "298 K": 48, "600 K": -30, "1000 K": -189}, "vibrational_entropy_J_per_K_mol_atoms": {"50 K": 0.9, "100 K": 3.7, "200 K": 10.6, "298 K": 17.1, "600 K": 31.9, "1000 K": 44.0}, "isochoric_heat_capacity_J_per_K_mol_atoms": {"50 K": 2.2, "100 K": 6.4, "200 K": 14.0, "298 K": 18.5, "600 K": 23.0, "1000 K": 24.2}, "isochoric_specific_heat_at_298_K_J_per_g_K": 0.383, "mean_on_site_force_constant_N_per_m": {"Bi": 250, "Al": 264, "Rh": 598, "O": 206}, "rms_displacement_along_one_axis_at_298_K_Å": {"Bi": 0.057, "Al": 0.064, "Rh": 0.051, "O": 0.074}, "rms_displacement_along_one_axis_at_0_K_Å": {"Bi": 0.027, "Al": 0.044, "Rh": 0.029, "O": 0.054}, "rms_displacement_by_axis_at_298_K_Å": {"Bi": {"c": 0.056, "perpendicular to c": 0.058}, "Al": {"c": 0.07, "perpendicular to c": 0.06}, "Rh": {"c": 0.056, "perpendicular to c": 0.049}, "O": {"c": 0.079, "perpendicular to c": 0.072}}}, "structure": {"cell": {"a": 5.016, "c": 9.085}, "sites": [["Bi", "2b", 0, 0, 0], ["Al", "2c", "1/3", "2/3", 0.25], ["Rh", "2d", "2/3", "1/3", 0.25], ["O", "12i", 0.0102, 0.3634, 0.1346]], "relaxed_in": "r²SCAN", "starting_structure": "a calculated one from the Alexandria database"}, "ground_state": {"method": "r²SCAN", "program": "dft", "energy_above_hull_meV_per_atom": 81, "magnetic_order": "ferromagnetic"}, "notes_on_the_results": {"notes": ["The zone's boundary is listed only where a wave doubles the cell. The softest mode there has 55% of its kinetic energy on Bi, 21% on Rh and 19% on O, and moves the atoms mostly perpendicular to c. Bi moves furthest.", "It's calculated as a metal, without LO–TO splitting, so if the real crystal has a gap, the top of each band of modes may be too low.", "The forces are those of its calculated ferromagnetic order at 0 K.", "The remaining notes are on the crystal's structure and ground state.", "The Rh ions lie on a symmetry axis and, by a rough count from the net moment, may have their d level partly filled. Uniform strains that split it led to no clearly lower state, but no run started from a Jahn–Teller distortion that alternates from ion to ion. So r²SCAN could have missed a gap that needs such a distortion, or an order of the orbitals or charges."]}, "run_times": {"this_property": ["r²SCAN single point, 48 runs (spin-polarised): from 16 s (18 atoms, 256 k-points) to 4.6 min (36 atoms, 128 k-points) on 16 vCPUs, summing to 83 min.", "phonopy, phonon spectrum and thermal properties from given force constants (18 atoms): 3 s on 4 vCPUs (Intel Xeon).", "phonopy, phonon density of states from given force constants (18 atoms): 2 s on 4 vCPUs (Intel Xeon).", "phonopy, phonon dispersion from given force constants (18 atoms): 2 s on 4 vCPUs (Intel Xeon).", "Together these used 22 vCPU-hours."]}}